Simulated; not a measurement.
{"formula": "EuSe", "space_group": "Fm-3m", "property": "the elastic constants, and the bulk, shear and Young's moduli", "method": {"name": "small strains, starting from the crystal as relaxed in LAK", "program": "VASP 6.6.1", "run_in": "LAK", "as_run": ["VASP strained the relaxed crystal, in LAK."], "in_general": "The cell is strained slightly along each independent direction, its atoms are relaxed, and the elastic constants are read from the stresses, in the ground state's own method and magnetic order. The moduli are Hill's means for a dense polycrystal at 0 K. They say how a perfect crystal gives at first, and nothing of when it yields or breaks. Our DFT code, VASP or ABINIT gives the forces and stresses, and our own scripts fit the constants to them. Outside our DFT code they also relax the atoms, and they correct VASP's stress for its cutoff.", "caveats": ["The ground state's runs didn't search the filling of the open d or f shell, so a state of lower energy, perhaps with a gap, may have been missed."]}, "notes": ["VASP strained the relaxed crystal, in LAK."], "caution": "Some of these results are doubtful; see the notes after them.", "structure": {"cell": {"a": 6.216}, "sites": [["Eu", "4a", 0, 0, 0], ["Se", "4b", 0.5, 0.5, 0.5]], "relaxed_in": "LAK", "starting_structure": "a measured one from the Crystallography Open Database"}, "values": {"bulk_modulus_in_GPa": 38, "shear_modulus_in_GPa": 33, "Young's_modulus_in_GPa": 76}, "notes_on_the_results": {"notes": ["Elastic constants in GPa (atoms relaxed under strains of about 2%): C₁₁ = 106, C₁₂ = 4.7, C₄₄ = 24.1.", "A polycrystal, by Hill's mean: bulk modulus 38.5 GPa, shear modulus 32.6 GPa, Young's modulus 76.3 GPa, Poisson's ratio 0.17.", "The constants are rough, as the moments change abruptly under strain."], "on_the_method": {"caveats": ["The constants are rough, as the moments change abruptly under strain."]}}, "run_times": {"this_calculation": ["The learned potential PET-OMat, finite-difference Hessian to precondition DFT's relaxation, 3 runs (2 atoms): 1 s each on 4 vCPUs (AMD EPYC), summing to 3 s.", "VASP, LAK relaxation in a fixed cell for the elastic constants, 2 runs (2 atoms, 19×19×19 k-mesh, spin-polarised, 1 step): 16 to 22 min each on 32 vCPUs.", "VASP, LAK relaxation in a fixed cell for the elastic constants (2 atoms, 19×19×19 k-mesh, spin-polarised, 1 step): 5.1 min on 16 vCPUs (AMD EPYC).", "Together these used 22 vCPU-hours."]}}